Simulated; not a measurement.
{"formula": "VMnSb", "space_group": "F-43m", "property": "Bader charges", "method": {"name": "r²SCAN, with Bader's analysis of the density", "program": "our DFT code", "known_error": "In our tests on over 100 crystals, our DFT code's and VASP's mean charges of an element differed by 0.01 e in the median, and by about 0.3 e at most, in perchlorates, where our DFT code's match a calculation with all the electrons."}, "notes": ["A Bader charge is not an oxidation state: in a salt it's usually smaller, and in an alloy it also counts how the atoms share the space.", "Our own script averages the atoms' charges, and gives any maximum of the density on a bond between two like atoms of a non-metal or metalloid to those atoms.", "Electrons between the atoms, as in an electride, count as an atom's unless the density has a maximum there.", "The values leave out spin–orbit coupling.", "The remaining notes are on the crystal's structure and ground state.", "r²SCAN can give a metal moments that are too large, or that the real one lacks, and can choose the wrong order.", "r²SCAN's large moments on V or Mn made several metals' volumes over 5% too large in our tests."], "structure": {"cell": {"a": 6.093}, "sites": [["V", "4a", 0, 0, 0], ["Mn", "4c", 0.25, 0.25, 0.25], ["Sb", "4b", 0.5, 0.5, 0.5]], "relaxed_in": "r²SCAN", "starting_structure": "a calculated one from the Open Quantum Materials Database"}, "values": {"mean_charges_e": {"V": 0.83, "Mn": 0.0, "Sb": -0.83}, "mean_basin_volumes_Å3": {"V": 13.8, "Mn": 14.5, "Sb": 28.2}}, "ground_state": {"method": "r²SCAN", "program": "our DFT code", "energy_above_hull_meV_per_atom": 69, "magnetic_order": "ferrimagnetic"}, "notes_on_the_results": {"notes": ["The remaining notes are on the crystal's structure and ground state.", "The crystal lies 69 meV per atom above another structure of this formula, one from our own calculations in space group P4/nmm."]}, "run_times": {"this_property": ["Our DFT code, r²SCAN single point with Bader charges (3 atoms, 16×16×16 k-mesh, spin-polarised): 55 s on 4 vCPUs (Intel Xeon)."]}}